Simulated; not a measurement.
{"formula": "La3CoSi3", "space_group": "C2/m", "property": "magnetic ground state among collinear orders", "method": {"name": "r²SCAN", "program": "dft", "known_error": "On metals of V to Ni other than oxides and halides in our tests, it told rightly whether a magnet has a net moment or is an antiferromagnet in 82 of 96, made strong magnets' net moments 14% too large on average, and gave moments to 13 of 22 that have no magnetic order. Its competing phases and elements may have used any of our builds. Put on one zero, their energies agreed within 0.13 meV per atom in nine of ten, but about one magnetic run in fifty ended in another state."}, "notes": ["The moments are spins alone, and a site's is that within a sphere whose radius is about 0.4 of its atom's shortest bond.", "A label such as La1 counts that element's sites, in the structure's order.", "r²SCAN puts the magnetic metals Cr, Fe and Co too low in energy beside many of their compounds, so one that has been made can seem unstable, most of all where that element is among its competing phases.", "Plain r²SCAN's moments in the antiferromagnetic metals that we tested were about right where the measured ones are large, but 1 to 2 μB too high where those are about 2 μB or less. Plain r²SCAN also gives moments, small or large, to many metals that have no magnetic order."], "caution": "Some of these results are doubtful; see the notes after them.", "values": {"magnetic_order": "antiferromagnetic", "kind_of_order_is_decided_in_this_method": true, "net_moment_μB_per_formula_unit": 0.0, "site_moments_μB": {"La1": [0.03, -0.03], "La2": [0.18, -0.18], "La3": [0.1, -0.1], "Co": [1.32, -1.32]}, "list_of_orders": [{"order": "the ground state's order (spins opposed in none of the Co–Co pairs at 3.28 Å, all at 5.65 Å and all at 10.82 Å)", "energy_meV_per_magnetic_atom": -21}, {"order": "spins opposed in none of the Co–Co pairs at 3.28 Å, all at 5.65 Å and none at 10.82 Å", "energy_meV_per_magnetic_atom": -7.4}, {"order": "parallel spins", "energy_meV_per_magnetic_atom": 0}, {"order": "spins opposed in none of the Co–Co pairs at 3.28 Å, none at 5.65 Å and all at 10.82 Å", "energy_meV_per_magnetic_atom": 0.7}, {"order": "spins opposed in all of the Co–Co pairs at 3.28 Å, none at 5.65 Å and all at 10.82 Å", "energy_meV_per_magnetic_atom": 52}]}, "structure": {"cell": {"a": 11.485, "b": 4.335, "c": 14.144, "beta": 111.78}, "sites": [["La", "4i", 0.0285, 0, 0.3862], ["La", "4i", 0.1055, 0, 0.9202], ["La", "4i", 0.2499, 0, 0.2262], ["Co", "4i", 0.2634, 0, 0.5902], ["Si", "4i", 0.3287, 0, 0.4528], ["Si", "4i", 0.4017, 0, 0.9234], ["Si", "4i", 0.4365, 0, 0.757]], "relaxed_in": "r²SCAN", "starting_structure": "a guess, made by putting other elements into a known structure and scaling its cell"}, "ground_state": {"method": "r²SCAN", "program": "dft", "energy_above_hull_meV_per_atom": 64}, "notes_on_the_results": {"notes": ["By their coarse meshes of k-points, the list's energies can be several meV off.", "Spins are parallel out to 4.34 Å, and opposed in all of the Co–Co pairs at 5.63 Å and in all at 6.14 Å. The spins form alternating (100) layers, 5.3 Å apart.", "This is the lowest state found from 13 collinear starts. The list's distances and energies, per Co, are from rougher runs with fewer k-points, on the structure relaxed from parallel spins. With the two compared states relaxed and with the full k-points, this state lies 24 meV per Co below parallel spins. The list leaves out further states, from +7.9 up."]}}